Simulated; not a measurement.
{"formula": "Co2RhIr9", "space_group": "P4/mmm", "property": "Mössbauer parameters", "of": {"nucleus": "193Ir"}, "method": {"name": "r²SCAN", "program": "dft", "known_error": "These runs use the DFT code's usual PAW data, as the ground state did."}, "notes": ["The hyperfine field rests on the calculated magnetic order, leaves out its orbital and dipolar parts, which can be as large, and isn't given as a value. It has hardly been tested at this nucleus, and may be several times off.", "Spin–orbit coupling is left out, which can move the gradients at and beside Ir. In our tests it moved some heavy elements' by next to nothing, and Bi's in Bi₂Se₃ by over half.", "The gradients are those of the magnetic state, whose order, uneven filling of the orbitals or slight distortion can give a site a gradient or an asymmetry that the structure's symmetry forbids.", "A range runs over a site's atoms, which the magnetic state makes differ.", "The remaining notes are on the crystal's structure and ground state.", "r²SCAN puts the magnetic metals Cr, Fe and Co too low in energy beside many of their compounds, so one that has been made can seem unstable, most of all where that element is among its competing phases.", "r²SCAN can give a metal moments that are too large, or that the real one lacks, and can choose the wrong order."], "caution": "Some of these results are doubtful; see the notes after them.", "structure": {"cell": {"a": 3.802, "c": 11.389}, "sites": [["Co", "2g", 0, 0, 0.3351], ["Rh", "1a", 0, 0, 0], ["Ir", "1c", 0.5, 0.5, 0], ["Ir", "2e", 0, 0.5, 0.5], ["Ir", "2h", 0.5, 0.5, 0.3344], ["Ir", "4i", 0, 0.5, 0.169]], "relaxed_in": "r²SCAN", "starting_structure": "a calculated one from the Alexandria database"}, "values": {"sites": {"Ir1": {"isomer_shift_mm_per_s": 0.29, "quadrupole_splitting_mm_per_s": -0.25, "Vzz_1e21_V_per_m2": -1.61, "asymmetry": 0.18, "Vzz_axis": "along c", "contact_hyperfine_field_T": null}, "Ir2": {"isomer_shift_mm_per_s": {"from": 0.37, "to": 0.41}, "quadrupole_splitting_mm_per_s": {"from": -1.59, "to": -1.19}, "Vzz_1e21_V_per_m2": {"from": -10.3, "to": -7.7}, "asymmetry": {"from": 0.0, "to": 0.12}, "Vzz_axis": "at right angles to c", "contact_hyperfine_field_T": null}, "Ir3": {"isomer_shift_mm_per_s": 0.41, "quadrupole_splitting_mm_per_s": -1.3, "Vzz_1e21_V_per_m2": -8.41, "asymmetry": 0.09, "Vzz_axis": "along c", "contact_hyperfine_field_T": null}, "Ir4": {"isomer_shift_mm_per_s": 0.34, "quadrupole_splitting_mm_per_s": {"from": -0.77, "to": -0.73}, "Vzz_1e21_V_per_m2": {"from": -5.0, "to": -4.71}, "asymmetry": {"from": 0.09, "to": 0.18}, "Vzz_axis": "at right angles to c", "contact_hyperfine_field_T": null}}, "mean_isomer_shift_mm_per_s": 0.36}, "ground_state": {"method": "r²SCAN", "program": "dft", "energy_above_hull_meV_per_atom": 35, "magnetic_order": "antiferromagnetic"}, "notes_on_the_results": {"notes": ["The parameters are for atoms at rest. Velocities are for the γ ray of 73 keV. The splitting has the sign of eQVzz, for the ground level's tabulated quadrupole moment Q of +751 mb (Stone, IAEA, INDC(NDS)-0833, 2021). A site's number counts its element's sites in the structure's order.", "At Ir1, a coarser mesh of k-points changes the quadrupole splitting by 0.06 mm/s.", "At Ir1 the calculation gives a contact hyperfine field of zero.", "At Ir2 the calculation gives a contact hyperfine field of zero.", "At Ir3 the calculation gives a contact hyperfine field of zero.", "At Ir4 the calculation gives a contact hyperfine field of size 0.0 to 8.7 T.", "By Löwdin's projections in the DFT code, Ir2's d orbitals hold 7.92 electrons, and dxy + dx²−y² − (dxz + dyz)/2 − dz² is +0.06, with z along the axis of Vzz; Ir3's d orbitals hold 7.92 electrons, and dxy + dx²−y² − (dxz + dyz)/2 − dz² is +0.07, with z along the axis of Vzz; Ir4's d orbitals hold 7.89 electrons, and dxy + dx²−y² − (dxz + dyz)/2 − dz² is +0.05, with z along the axis of Vzz. These counts move charge from anions to cations, so they compare only between sites with like neighbours, and to about 0.03 electron. A positive imbalance makes Vzz more positive, but uneven p orbitals, which aren't counted, often outweigh it.", "The isomer shift is against Ir metal, from the density at the nucleus by a straight line that is fitted to the measured shifts of 7 sites. So few sites make the known error itself unsure, and five of them are complex ions, which we calculated in salts of our own choice."]}, "run_times": {"this_property": ["r²SCAN single point with electric field gradients (24 atoms, 576 k-points, spin-polarised): 1.8 min on 16 vCPUs (AMD EPYC).", "r²SCAN single point with electric field gradients on a coarser k-mesh as a check (24 atoms, 320 k-points, spin-polarised): 2.5 min on 16 vCPUs (Intel Xeon).", "r²SCAN single point (24 atoms, 320 k-points, spin-polarised): 2.8 min on 16 vCPUs (Intel Xeon).", "Together these used 1.9 vCPU-hours."]}}